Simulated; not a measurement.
{"series": "Substitutes for N, and its vacancy, at the threading edge (a-type) dislocation (5/7 ring) in GaN", "what_changes": "the defect", "about": "These values are gathered from the members' own records, and the series may have further members that aren't given here. A pair of members is compared in the methods that have both. The methods disagree on it if two put it in opposite orders, each by more than any stated margin, and it's otherwise too close to tell if one is within that margin. Signs are counted likewise. A percentage is null where the mean size is within the margin. Agreement between methods doesn't show that they're right.", "quantities": [{"quantity": "the binding energy at the best place found, with the Fermi level at mid-gap unless a note says otherwise, in eV (positive for attraction)", "methods_and_checks": ["Plane-wave PAW DFT, on periodic arrays of dislocations 1 to 4 nm apart. r²SCAN relaxed the structures, and the other methods are single points. This kind of calculation missed its small check against measurements. In Si, r²SCAN binds neutral O 44% and neutral B 90% more strongly than measured, and neutral Au 53% more weakly, though measurements average over sites. A weaker check of sites, mostly against images of nitride alloys, passed with 9 of 10: in eight cases in GaN, AlN and diamond (four from one experiment) r²SCAN puts the solute on the observed side of the core, as its size alone would, and in GaN it picks the dislocation that gathers more Al, but not the one that gathers more Mg. Binding energies in other hosts, and the charge levels, are unchecked."], "members": [{"member": "vacancy", "note": "Its charge is +1 at the core and +1 in the perfect crystal. Its Fermi level is 51% of the way up the gap.", "r²SCAN": 2.68, "HSE06": 2.58, "dielectric-dependent r²SCAN hybrid": 2.75}, {"member": "H", "note": "Its charge is 0 at the core and +2 in the perfect crystal. Its Fermi level is 51% of the way up the gap.", "r²SCAN": 4.57, "HSE06": 4.33, "dielectric-dependent r²SCAN hybrid": 4.54}, {"member": "O", "note": "Its charge is 0 at the core and +1 in the perfect crystal. Its Fermi level is 51% of the way up the gap.", "r²SCAN": 1.29, "HSE06": 0.98, "dielectric-dependent r²SCAN hybrid": 1.3}, {"member": "F", "note": "Its charge is 0 at the core and +2 in the perfect crystal. Its Fermi level is 51% of the way up the gap.", "r²SCAN": 2.84, "HSE06": 2.5, "dielectric-dependent r²SCAN hybrid": 2.85}, {"member": "P", "note": "Its charge is +1 at the core and 0 in the perfect crystal. Its Fermi level is 51% of the way up the gap.", "r²SCAN": 2.85, "HSE06": 2.92, "dielectric-dependent r²SCAN hybrid": 2.97}, {"member": "S", "note": "Its charge is +1 at the core and +1 in the perfect crystal. Its Fermi level is 51% of the way up the gap.", "r²SCAN": 1.67, "HSE06": 1.7, "dielectric-dependent r²SCAN hybrid": 1.77}, {"member": "As", "note": "Its charge is +2 at the core and 0 in the perfect crystal. Its Fermi level is 51% of the way up the gap.", "r²SCAN": 2.9, "HSE06": 3.16, "dielectric-dependent r²SCAN hybrid": 3.05}, {"member": "Se", "note": "Its charge is +1 at the core and +1 in the perfect crystal. Its Fermi level is 51% of the way up the gap.", "r²SCAN": 2.25, "HSE06": 2.28, "dielectric-dependent r²SCAN hybrid": 2.36}], "agreement": {"margin": 0.03, "all methods": {"on_each_member's_sign": {"agree": 8, "disagree": 0}, "on_each_pair's_order": {"agree": 26, "disagree": 1, "too_close_to_tell": 1}}, "HSE06 against r²SCAN": {"on_each_member's_sign": {"agree": 8, "disagree": 0}, "on_each_pair's_order": {"agree": 26, "disagree": 1, "too_close_to_tell": 1}, "mean_difference": -0.075, "mean_absolute_difference_as_percent_of_the_mean_size": 6.6, "mean_absolute_difference_in_changes_between_members_as_percent_of_their_mean_size": 22.7}, "dielectric-dependent r²SCAN hybrid against r²SCAN": {"on_each_member's_sign": {"agree": 8, "disagree": 0}, "on_each_pair's_order": {"agree": 27, "disagree": 0, "too_close_to_tell": 1}, "mean_difference": 0.0675, "mean_absolute_difference_as_percent_of_the_mean_size": 2.9, "mean_absolute_difference_in_changes_between_members_as_percent_of_their_mean_size": 6.9}}}]}